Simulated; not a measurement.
{"material": "amorphous HfO₂", "defect": "interstitial N", "method": "These results are calculated by density functional theory, in the hybrid HSE06 unless a key names another functional. The film is modelled by 6 periodic cells, with no surface, which were chosen from 12 for a low energy and a wide gap. First the learned potential PET-MAD-S 1.6 quenched them from the melt at about 70 K/ps, with springs to keep hot anions from pairing. r²SCAN then aged each by keeping whichever of over 100 local disturbances lowered it, and r²SCAN+rVV10 relaxed it to zero stress. Plain r²SCAN then relaxed its atoms once more. Each site is a random hollow of a cell. The film only relaxes about the defect, and isn't melted or annealed with it, so an impurity that was there during growth may be bonded otherwise. The search can move the defect by a bond or more, and to another place at each charge. Our plane-wave PAW DFT code relaxed each charge at fixed volume and spin, first in r²SCAN (500 eV) from distorted starts and from the neighbouring charges' structures, and then in HSE06 (450 eV) from the best of those, at Γ. Spin–orbit coupling and zero-point motion are left out. Charged cells have Kumagai and Oba's correction, and vertical levels that of Gake et al., both in our own code, with the film's dielectric constants from perturbation theory in r²SCAN, at Γ in one to three of its cells.", "known_error": "In our tests, mostly on vacancies, H and main-group guests in oxides and nitrides, a site's thermodynamic level in HSE06 moved by 0.05 eV in VASP at the same structures (root mean square), by 0.2 in a cell four times as large, and by 0.2 with 60% more starts, which moved a mean of six sites by 0.1. Most hardly moved, and a few by 1 eV or more. Those starts moved HSE06's vertical levels by 0.4 eV, and formation energies in both HSE06 and r²SCAN by 0.2, apart from two sites in Si₃N₄. Where we compared them, HSE06's gaps of such cells lay from about 1.5 eV under measured ones (SiO₂ and AlN) to about 1 over (Nb₂O₅), so whether a level near an edge is in a real film's gap isn't settled.", "check_against_measurements": "In HSE06, eleven vertical levels in amorphous oxides were 0.9 eV from measured absorption, photoemission and detrapping energies (root mean square), which misses our bar of 0.6, though an absorption also has the attraction that these leave out. The error in a change was 1.2 eV, against 2.1 for predicting none. HSE06's thermodynamic levels in two silicate glasses failed against redox potentials in melts: under 80% of pairs were in order, and changes were worse than predicting none. A melt compensates each charge and these cells don't, and the errors follow the defect's charge, by about 1 eV for each unit.", "definitions": "A level is the Fermi level at which two relaxed charges are equal in energy, whatever barrier lies between them. A vertical level keeps the atoms of its first charge, and has no attraction between electron and hole. Each method's edges are its own highest filled and lowest empty levels of the same cell with nothing added. They can be tail states, and they and the film's own traps can lie on the miscoordinated atoms that a fast quench leaves. U is the level at which a charge gains an electron less that at which it loses one. It is given only at sites where every carrier is on or beside the defect, so its mean needn't be the difference of the mean levels. A carrier counts as spread if under about half of it lies in a sphere of 15 atoms' volume. So small a cell can't hold a shallow, hydrogen-like state. A state with no unpaired electron is spin-restricted. Each method has its own state of each charge, which is the lowest that it found, except that one with a spread carrier has to be 0.7 eV lower to count, and one with a carrier trapped elsewhere 0.5 eV. Charges that weren't tried can be lower, as the film itself can trap further carriers. A bond is any contact within 0.45 Å of the covalent radii's sum that no third atom bridges at over 80°. Formation energies have the Fermi level at the method's own valence edge, and exchange atoms with N₂ molecules. They leave out what the glass itself gained, where undoing the defect shows a gain. An atom's spin or share is that in its Voronoi cell.", "charges_tried": ["+1", "0", "−1", "−2", "−3"], "site": "3 of 6", "place_angstrom": [2.96, 3.92, 3.38], "the_host_cells_atoms_by_number_of_bonds_in_r2scan": {"Hf": {"5": 1, "6": 13, "7": 21, "8": 1}, "O": {"2": 1, "3": 49, "4": 21, "5": 1}}, "structure_before_relaxing_made_from_the_r2scan_host": {"lattice_angstrom": [[10.938, -0.028, -0.03], [-0.025, 11.198, -0.152], [-0.032, -0.155, 10.97]], "positions_angstrom": {"Hf1": [6.68, 6.66, 3.52], "Hf2": [5.98, 1.16, 1.39], "Hf3": [10.53, 9.28, 6.73], "Hf4": [8.79, 0.35, 9.76], "Hf5": [5.12, 8.15, 1.07], "Hf6": [5.06, 5.29, 9.14], "Hf7": [2.03, 9.23, 1.51], "Hf8": [10.78, 1.2, 7.3], "Hf9": [0.88, 11.02, 4.26], "Hf10": [2.1, 4.07, 8.31], "Hf11": [7.64, 8.37, 9.2], "Hf12": [6.44, 10.15, 6.79], "Hf13": [2.28, 2.23, 1.56], "Hf14": [10.41, 8.07, 0.11], "Hf15": [1.04, 5.84, 5.53], "Hf16": [5.57, 2.1, 8.78], "Hf17": [10.15, 6.3, 8.27], "Hf18": [4.31, 5.18, 5.21], "Hf19": [4.87, 4.41, 1.29], "Hf20": [6.79, 6.37, 6.71], "Hf21": [10.22, 4.42, 2.96], "Hf22": [9.7, 7.99, 3.35], "Hf23": [2.2, 5.89, 10.92], "Hf24": [1.15, -0.02, 10.28], "Hf25": [4.48, 10.11, 9.85], "Hf26": [7.17, 3.62, 3.73], "Hf27": [3.73, 8.35, 4.34], "Hf28": [1.99, 2.65, 5.27], "Hf29": [8.8, 1.16, 4.87], "Hf30": [8.14, 5.59, 0.51], "Hf31": [3.17, 10.43, 6.83], "Hf32": [6.45, 10.24, 3.34], "Hf33": [9.12, 10.87, 1.59], "Hf34": [5.0, 1.33, 5.14], "Hf35": [8.44, 3.49, 8.12], "Hf36": [10.64, 3.07, 10.77], "O37": [4.13, 3.11, 4.81], "O38": [10.12, 0.3, 3.44], "O39": [2.72, 10.81, 8.86], "O40": [5.93, 8.7, 10.24], "O41": [3.45, 8.84, 10.97], "O42": [2.77, 8.72, 6.07], "O43": [6.44, 3.84, 8.11], "O44": [6.55, 6.6, 8.76], "O45": [6.88, 2.2, 5.1], "O46": [9.47, 10.98, 6.2], "O47": [2.85, 4.48, 1.15], "O48": [9.28, 4.02, 1.08], "O49": [10.67, 6.25, 3.95], "O50": [9.57, 6.83, 1.56], "O51": [7.49, 10.39, 8.51], "O52": [5.23, 0.78, 10.31], "O53": [7.72, 0.53, 11.42], "O54": [2.3, 9.81, 3.5], "O55": [0.19, 7.32, 6.65], "O56": [2.79, 6.46, 4.64], "O57": [10.61, 10.83, 8.56], "O58": [3.47, 7.97, 2.3], "O59": [5.57, 10.28, 1.34], "O60": [8.95, 9.64, -0.3], "O61": [5.37, 0.91, 7.2], "O62": [8.14, 7.46, 4.57], "O63": [7.1, 8.33, 7.02], "O64": [10.7, 9.17, 4.68], "O65": [1.09, 4.36, 10.06], "O66": [9.1, 3.02, 3.86], "O67": [0.47, 6.8, 9.77], "O68": [8.19, 9.33, 2.62], "O69": [4.89, 10.07, 5.2], "O70": [5.29, 7.09, 5.11], "O71": [1.27, 7.32, 1.15], "O72": [0.41, 4.92, 7.39], "O73": [1.51, 1.97, 10.61], "O74": [8.54, 5.43, 7.22], "O75": [4.37, 6.29, 0.14], "O76": [7.69, 0.67, 2.88], "O77": [10.01, 2.09, 9.04], "O78": [4.01, 3.38, 8.98], "O79": [9.32, 4.5, 9.63], "O80": [0.77, 4.07, 4.46], "O81": [5.13, 5.16, 3.13], "O82": [9.46, 8.28, 8.15], "O83": [4.26, 2.41, 1.27], "O84": [7.54, 1.86, 9.11], "O85": [6.68, 6.8, 1.4], "O86": [0.9, 9.48, -0.3], "O87": [7.26, 10.9, 5.1], "O88": [6.61, 5.03, 5.09], "O89": [9.15, 2.34, 6.62], "O90": [2.61, 4.49, 6.27], "O91": [5.66, 8.41, 3.12], "O92": [1.95, 1.58, 3.46], "O93": [3.05, 0.81, 5.67], "O94": [2.23, 11.33, 0.97], "O95": [5.2, 0.71, 3.31], "O96": [0.23, 1.56, 5.35], "O97": [3.02, 5.78, 8.99], "O98": [1.09, 10.68, 6.47], "O99": [4.92, 5.58, 7.08], "O100": [10.31, 0.84, 0.31], "O101": [0.56, 3.38, 1.78], "O102": [10.72, 9.29, 1.93], "O103": [6.3, 4.62, -0.23], "O104": [8.11, 5.24, 2.87], "O105": [4.79, 9.66, 7.92], "O106": [6.48, 3.09, 1.97], "O107": [8.74, 6.89, 10.13], "O108": [1.59, 2.31, 7.4], "N109": [2.96, 3.92, 3.38]}}, "gap_in_hse06_ev": 5.76, "gap_in_r2scan_ev": 4.62, "levels": [{"charges": "+1/0", "above_valence_edge_in_hse06_ev": 2.68, "below_conduction_edge_in_hse06_ev": 3.08, "above_valence_edge_in_r2scan_ev": 1.89}, {"charges": "0/−1", "above_valence_edge_in_hse06_ev": 2.36, "below_conduction_edge_in_hse06_ev": 3.39, "above_valence_edge_in_r2scan_ev": 1.49}, {"charges": "−1/−2", "above_valence_edge_in_hse06_ev": 3.41, "below_conduction_edge_in_hse06_ev": 2.35, "above_valence_edge_in_r2scan_ev": 2.4}, {"charges": "−2/−3", "above_valence_edge_in_hse06_ev": 2.07, "below_conduction_edge_in_hse06_ev": 3.69, "above_valence_edge_in_r2scan_ev": 1.42}, {"charges": "+1/−1", "above_valence_edge_in_hse06_ev": 2.52, "below_conduction_edge_in_hse06_ev": 3.23, "above_valence_edge_in_r2scan_ev": 1.69}, {"charges": "−1/−3", "above_valence_edge_in_hse06_ev": 2.74, "below_conduction_edge_in_hse06_ev": 3.02, "above_valence_edge_in_r2scan_ev": 1.91}], "vertical_levels": [{"from_charge": "+1", "to_charge": "0", "above_valence_edge_in_hse06_ev": 4.15, "below_conduction_edge_in_hse06_ev": 1.61}, {"from_charge": "0", "to_charge": "+1", "above_valence_edge_in_hse06_ev": 1.25, "below_conduction_edge_in_hse06_ev": 4.51}, {"from_charge": "0", "to_charge": "−1", "above_valence_edge_in_hse06_ev": 4.51, "below_conduction_edge_in_hse06_ev": 1.25}, {"from_charge": "−1", "to_charge": "0", "above_valence_edge_in_hse06_ev": 0.36, "below_conduction_edge_in_hse06_ev": 5.4}, {"from_charge": "−2", "to_charge": "−1", "above_valence_edge_in_hse06_ev": 0.32, "below_conduction_edge_in_hse06_ev": 5.44}, {"from_charge": "−2", "to_charge": "−3", "above_valence_edge_in_hse06_ev": 3.99, "below_conduction_edge_in_hse06_ev": 1.76}, {"from_charge": "−3", "to_charge": "−2", "above_valence_edge_in_hse06_ev": 1.03, "below_conduction_edge_in_hse06_ev": 4.73}], "u_by_charge_in_hse06_ev": {"0": -0.32, "−1": 1.04, "−2": -1.34}, "states_in_hse06": [{"charge": "+1", "unpaired_electrons": 2, "carriers": "on or beside the defect", "lowest_of_the_charges_tried_at_fermi_levels": "below 2.52 eV", "formation_energy_in_hse06_ev": 1.02, "formation_energy_in_r2scan_ev": 1.66, "correction_included_in_hse06_ev": 0.19, "bonds_of_the_added_N": "O at 1.21, Hf at 2.28, Hf at 2.43 Å", "new_bonds_between_anions": ["O47–N109 at 1.21 Å"], "atoms_with_most_spin": [{"atom": "N109", "spin": 1.09}, {"atom": "O47", "spin": 0.67, "from_the_added_atom_angstrom": 1.2, "bonds": "N at 1.21, Hf at 2.42 Å"}], "other_minima": [{"uncorrected_energy_over_this_in_hse06_ev": 0.2, "unpaired_electrons": 2}, {"uncorrected_energy_over_this_in_hse06_ev": 0.29, "unpaired_electrons": 0}], "unpaired_electrons_tried_in_either_method": [0, 2], "starts": {"HSE06": 3, "r²SCAN": 27}, "largest_force_ev_per_angstrom": 0.039, "relaxed_positions_of_atoms_that_moved_over_0.15_angstrom": {"Hf13": [2.29, 2.04, 1.64], "Hf19": [5.02, 4.31, 1.27], "Hf23": [2.21, 6.37, 10.67], "Hf25": [4.36, 10.06, 9.96], "Hf36": [10.81, 3.2, 10.75], "O40": [5.83, 8.6, 10.19], "O41": [3.28, 8.48, 10.84], "O47": [2.13, 5.35, 1.81], "O48": [9.48, 4.2, 1.04], "O50": [9.47, 6.99, 1.56], "O59": [5.27, 10.23, 1.14], "O65": [1.34, 4.51, 10.19], "O67": [0.5, 6.99, 9.65], "O71": [1.13, 7.44, 1.1], "O75": [4.29, 6.05, 0.17], "O79": [9.52, 4.55, 9.54], "O81": [5.27, 5.07, 3.1], "O92": [1.97, 1.45, 3.53], "O93": [3.12, 0.86, 5.82], "O94": [2.36, 11.25, 0.88], "O97": [3.12, 5.91, 8.84], "O101": [0.56, 3.18, 1.81], "N109": [2.84, 4.38, 1.92]}}, {"charge": "0", "unpaired_electrons": 1, "carriers": "on or beside the defect", "formation_energy_in_hse06_ev": 3.7, "formation_energy_in_r2scan_ev": 3.55, "bonds_of_the_added_N": "O at 1.30, Hf at 2.16, Hf at 2.22 Å", "new_bonds_between_anions": ["O47–N109 at 1.30 Å"], "atoms_with_most_spin": [{"atom": "N109", "spin": 0.58}, {"atom": "O47", "spin": 0.3, "from_the_added_atom_angstrom": 1.3, "bonds": "N at 1.30, Hf at 2.14 Å"}], "unpaired_electrons_tried_in_either_method": [1, 3], "starts": {"HSE06": 1, "r²SCAN": 26}, "largest_force_ev_per_angstrom": 0.018, "relaxed_positions_of_atoms_that_moved_over_0.15_angstrom": {"Hf13": [2.3, 2.08, 1.65], "Hf23": [2.16, 6.19, 10.81], "O41": [3.35, 8.59, 10.9], "O47": [1.98, 5.22, 1.64], "O48": [9.49, 4.23, 1.04], "O50": [9.47, 7.0, 1.55], "O65": [1.25, 4.43, 10.12], "O71": [1.14, 7.47, 1.13], "O75": [4.3, 6.13, 0.2], "O79": [9.46, 4.52, 9.54], "O92": [1.99, 1.43, 3.53], "O93": [3.15, 0.87, 5.83], "O94": [2.42, 11.23, 0.82], "O101": [0.48, 3.05, 1.82], "N109": [2.83, 4.23, 1.68]}}, {"charge": "−1", "unpaired_electrons": 0, "carriers": "on or beside the defect", "lowest_of_the_charges_tried_at_fermi_levels": "above 2.52 eV and below 2.74 eV", "formation_energy_in_hse06_ev": 6.06, "formation_energy_in_r2scan_ev": 5.04, "correction_included_in_hse06_ev": 0.01, "bonds_of_the_added_N": "O at 1.51, Hf at 2.13, Hf at 2.17, Hf at 2.22 Å", "new_bonds_between_anions": ["O37–N109 at 1.51 Å"], "unpaired_electrons_tried_in_either_method": [0, 2], "starts": {"HSE06": 1, "r²SCAN": 29}, "largest_force_ev_per_angstrom": 0.025, "relaxed_positions_of_atoms_that_moved_over_0.15_angstrom": {"O37": [4.32, 3.05, 6.04], "N109": [4.1, 3.12, 4.55]}}, {"charge": "−2", "unpaired_electrons": 1, "carriers": "on or beside the defect", "formation_energy_in_hse06_ev": 9.47, "formation_energy_in_r2scan_ev": 7.44, "correction_included_in_hse06_ev": 0.16, "bonds_of_the_added_N": "Hf at 2.11, Hf at 2.16, Hf at 2.20 Å", "atoms_with_most_spin": [{"atom": "N109", "spin": 0.77}, {"atom": "O37", "spin": 0.15, "from_the_added_atom_angstrom": 2.3, "bonds": "Hf at 2.07, Hf at 2.14, Hf at 2.46 Å"}], "unpaired_electrons_tried_in_either_method": [1], "starts": {"HSE06": 1, "r²SCAN": 23}, "largest_force_ev_per_angstrom": 0.042, "relaxed_positions_of_atoms_that_moved_over_0.15_angstrom": {"Hf16": [5.43, 2.22, 8.43], "Hf18": [4.36, 5.04, 5.3], "O37": [4.65, 2.96, 6.58], "O43": [6.48, 3.98, 8.22], "O61": [5.23, 0.59, 7.18], "O69": [4.94, 9.95, 5.13], "O78": [4.03, 3.47, 9.22], "O84": [7.43, 1.79, 8.83], "O105": [4.75, 9.46, 7.88], "N109": [3.96, 3.12, 4.4]}}, {"charge": "−3", "unpaired_electrons": 0, "lowest_of_the_charges_tried_at_fermi_levels": "above 2.74 eV", "formation_energy_in_hse06_ev": 11.54, "formation_energy_in_r2scan_ev": 8.85, "correction_included_in_hse06_ev": 0.49, "bonds_of_the_added_N": "Hf at 1.97, Hf at 2.08, Hf at 2.18 Å", "unpaired_electrons_tried_in_either_method": [0], "starts": {"HSE06": 1, "r²SCAN": 14}, "largest_force_ev_per_angstrom": 0.021, "relaxed_positions_of_atoms_that_moved_over_0.15_angstrom": {"Hf16": [5.37, 2.18, 8.83], "Hf19": [4.88, 4.28, 1.15], "Hf30": [8.19, 5.72, 0.61], "O37": [3.83, 2.97, 7.86], "O78": [4.6, 3.5, 10.18], "O79": [9.46, 4.49, 9.51], "O81": [5.29, 5.14, 3.04], "O83": [4.22, 2.3, 1.46], "O85": [6.83, 7.05, 1.48], "O97": [3.13, 5.65, 9.02], "O103": [6.54, 4.96, -0.09], "O108": [1.39, 2.36, 7.31], "N109": [4.08, 3.16, 4.68]}}]}